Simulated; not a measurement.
{"formula": "CaMnO(AsO4)", "space_group": "P2_12_12_1", "property": "magnetic ground state among collinear orders", "method": {"name": "r²SCAN+U (U = 1.7 eV on Mn)", "program": "dft", "known_error": "On oxides and halides with a U in our tests, it told rightly whether a magnet has a net moment or is an antiferromagnet in 158 of 184, missed measured ordered moments by 0.3 μB on average, and gave an order to 10 of 11 that really have none. Its competing phases and elements may have used any of our builds. Put on one zero, their energies agreed within 0.13 meV per atom in nine of ten, but about one magnetic run in fifty ended in another state."}, "notes": ["The moments are spins alone, and a site's is that within a sphere whose radius is about 0.4 of its atom's shortest bond.", "A label such as O2 counts that element's sites, in the structure's order.", "In our tests on oxides, the gap in r²SCAN with a U missed measured ones by 0.5 eV on average, and was about as often too wide as too narrow."], "caution": "Some of these results are doubtful; see the notes after them.", "structure": {"cell": {"a": 5.857, "b": 7.59, "c": 8.95}, "sites": [["Ca", "4a", 0.0203, 0.1574, 0.1651], ["Mn", "4a", 0.2497, 0.254, 0.504], ["As", "4a", 0.0203, 0.6028, 0.6931], ["O", "4a", 0.0054, 0.1346, 0.4206], ["O", "4a", 0.0092, 0.9245, 0.9223], ["O", "4a", 0.0942, 0.7671, 0.5774], ["O", "4a", 0.2339, 0.1311, 0.7193], ["O", "4a", 0.2453, 0.5814, 0.8107]], "relaxed_in": "r²SCAN+U (U = 1.7 eV on Mn)", "starting_structure": "a calculated one from the Materials Project"}, "values": {"magnetic_order": "ferromagnetic", "kind_of_order_is_decided_in_this_method": true, "net_moment_μB_per_formula_unit": 4.0, "magnetisation_T": 0.47, "site_moments_μB": {"Mn": 3.29, "O2": 0.04}, "list_of_orders": [{"order": "parallel spins", "energy_meV_per_magnetic_atom": 0}, {"order": "spins opposed in none of the Mn–Mn pairs at 2.93 Å and half at 5.83 Å", "energy_meV_per_magnetic_atom": 0.5}, {"order": "spins opposed in none of the Mn–Mn pairs at 2.93 Å and all at 5.83 Å", "energy_meV_per_magnetic_atom": 1.2}, {"order": "spins opposed in half of the Mn–Mn pairs at 2.93 Å and none at 5.83 Å", "energy_meV_per_magnetic_atom": 14.2}, {"order": "spins opposed in all of the Mn–Mn pairs at 2.93 Å and all at 5.83 Å", "energy_meV_per_magnetic_atom": 32}]}, "ground_state": {"method": "r²SCAN+U", "program": "dft", "energy_above_hull_meV_per_atom": 24}, "notes_on_the_results": {"notes": ["By their coarse meshes of k-points, the list's energies can be several meV off.", "The crystal lies 24 meV per atom above another structure of this formula, one from our own calculations in space group C2/c.", "This is the lowest state found from 15 collinear starts. The list's distances and energies, per Mn, are from rougher runs with fewer k-points, on the structure relaxed from parallel spins. With the full k-points, and relaxed only where that promised a gain, the best other state lies 0.5 meV per Mn higher. The gap depends on the magnetic order: on the k-points of the final runs in r²SCAN+U, an order with opposed spins at +0.5 meV per Mn has a gap about 0.3 eV wider than the given order's. The list leaves out further states, from +14.3 up.", "The electrons with a U may settle in several states, and this is the lowest that a search found in this cell."]}}